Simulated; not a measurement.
{"formula": "CsTl2MgF5", "space_group": "Immm", "property": "relaxed structure and formation energy", "method": {"name": "r²SCAN", "program": "our DFT code", "known_error": "On oxides and halides in our tests, it missed measured formation enthalpies by 0.07 eV per atom and volumes by 1% on average. Its competing phases and elements may have used any of our builds. Put on one zero, their energies agreed within 0.13 meV per atom in nine of ten, but about one magnetic run in fifty ended in another state."}, "notes": ["A learned potential took the relaxation's first steps, and DFT finished it. No distortion of lower symmetry was looked for, except any that an order of spins or orbitals brings, so the crystal may be unstable against one.", "The values with spin–orbit coupling rest on a further run, with no atom moved. All the others leave it out. In our tests on six compounds, our DFT code and VASP differed by 0.01 eV per atom on average in the coupling's effect on the formation energy.", "The hull is built from a list of measured and predicted phases of these elements, in the same method. Most of those were relaxed by a learned potential and then loosely by DFT, which in a few left the potential's cell as it was.", "Without spin–orbit coupling, which lowers free atoms of Tl, Pb, Bi and Po, the cohesive energy is too high.", "A label such as F1 counts that element's sites, in the structure's order.", "The formation energy is relative to bcc Cs, hcp Tl, hcp Mg and F₂ molecules.", "Our list of phases has no other structure of this formula, so none was compared.", "Without spin–orbit coupling, the gap in r²SCAN of a halide of Tl or Pb is typically about 10% too narrow.", "With spin–orbit coupling a gap in r²SCAN is usually too narrow, so it needn't be nearer the real one than the gap without."], "structure": {"cell": {"a": 3.974, "b": 6.559, "c": 13.038}, "sites": [["Cs", "2a", 0, 0, 0], ["Tl", "4j", 0.5, 0, 0.2901], ["Mg", "2c", 0.5, 0.5, 0], ["F", "2d", 0.5, 0, 0.5], ["F", "8l", 0, 0.2091, 0.3888]], "relaxed_in": "r²SCAN", "before_relaxation": {"source": "a calculated one from the Alexandria database", "space_group": "Immm", "cell": {"a": 4.057, "b": 6.674, "c": 13.248}, "sites": [["Cs", "2a", 0, 0, 0], ["Tl", "4j", 0.5, 0, 0.2914], ["Mg", "2c", 0.5, 0.5, 0], ["F", "2d", 0.5, 0, 0.5], ["F", "8l", 0, 0.2099, 0.3887]]}}, "values": {"formation_energy_eV_per_atom": -2.78, "energy_above_hull_meV_per_atom": 6, "cohesive_energy_eV_per_atom": 4.0, "band_gap_eV": 4.18, "gap_is_direct": false, "least_direct_gap_eV": 4.21, "density_g_per_cm3": 6.46, "volume_Å3_per_atom": 18.88, "magnetic_order": "none", "formation_energy_with_spin_orbit_eV_per_atom": -2.739, "band_gap_with_spin_orbit_eV": 4.02, "least_direct_gap_with_spin_orbit_eV": 4.06, "dimensions_of_bonding": 3, "is_polar": false, "nearest_neighbours_Å": {"Mg–F": 1.99, "Tl–F": 2.74, "Cs–F": 3.11}, "neighbours": {"Cs": "10 F (8 at 3.11 and 2 at 3.28 Å)", "Tl": "7 F (5 at 2.74 and 2 at 3.01 Å)", "Mg": "6 F (2 at 1.99 and 4 at 2.00 Å) [MgF₆ octahedron, angles 87 to 93°]", "F1": "2 Mg at 1.99 Å (180° apart), 2 Tl at 2.74 Å and 2 Cs at 3.28 Å", "F2": "1 Mg at 2.00 Å, 3 Tl (2 at 2.74 and 1 at 3.01 Å) and 2 Cs at 3.11 Å"}, "shortest_distances_of_other_pairs_Å": {"Tl–Mg": 3.38, "Cs–Mg": 3.83, "Cs–Cs": 3.97, "Tl–Tl": 3.97, "Mg–Mg": 3.97}, "lowest_mixture_of_other_formulas": [{"formula": "CsTlMgF4", "space_group": "I4mm", "share_of_atoms": 0.778, "formation_energy_eV_per_atom": -3.045, "structure_is_from": "Alexandria"}, {"formula": "TlF", "space_group": "Pbcm", "share_of_atoms": 0.222, "formation_energy_eV_per_atom": -1.882, "structure_is_from": "the Materials Project"}], "energy_above_that_mixture_meV_per_atom": 6}, "notes_on_the_results": {"notes": ["Through its 7 F, Tl shares faces with 2 Mg, edges with 6 Tl, and corners with 1 Tl and 2 Mg. Through its 6 F, Mg shares faces with 4 Tl, and corners with 4 Tl and 2 Mg (Mg–F–Mg 180°). That count leaves out Cs.", "No moments survive from a start with parallel spins.", "The band gap is indirect, from a point near k = (0.4, 0, 0) to the zone-boundary point k = (0.5, 0.5, 0). The least direct gap lies at the zone-boundary point k = (0.5, 0.5, 0). Here k is in the reciprocal axes of the conventional cell."]}, "run_times": {"relaxation_and_ground_state": ["The learned potential PET-MAD, first guess at the structure, which DFT may not use (9 atoms): 10 s on 4 vCPUs (Intel Xeon).", "Our DFT code, r²SCAN single point, 3 runs (9 atoms): from 6 s (45 k-points) to 15 s (72 k-points, spin-polarised) on 4 vCPUs (Intel Xeon), summing to 34 s.", "Our DFT code, r²SCAN relaxation (9 atoms, 72 k-points, 6 steps): 15 s on 4 vCPUs (Intel Xeon).", "Our DFT code, r²SCAN single point with band energies, 2 runs (9 atoms, 48 k-points): 14 s (bands at 97 k-points) and 14 s (bands at 32 k-points) on 4 vCPUs (Intel Xeon).", "Our DFT code, r²SCAN+SOC single point with band energies (9 atoms, 45 k-points, bands at 9 k-points): 15 s on 4 vCPUs (Intel Xeon).", "Our DFT code, r²SCAN+SOC single point with band energies (9 atoms, 45 k-points, with a search for the band edges over many further k-points): 10 s on 16 vCPUs (Intel Xeon).", "Together these used 9.5 vCPU-minutes."]}}